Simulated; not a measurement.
{"formula": "Pb5ZnGa6S15", "space_group": "Ama2", "property": "electric field gradients and quadrupole couplings", "method": {"name": "r²SCAN", "program": "dft", "known_error": "In our tests on 74 crystals, 83 quadrupole couplings of various elements lay typically 10% from the measured ones, and within 25% four times in five, though small ones can be far off."}, "notes": ["The gradients are for atoms at rest. Vzz is the tensor's principal value of largest size. A coupling is the size of eQVzz/h, for the isotope's tabulated quadrupole moment Q (Stone, IAEA, INDC(NDS)-0833, 2021). A site's number counts its element's sites in the structure's order.", "Spin–orbit coupling is left out, which can move the gradients at and beside Pb. In our tests it moved some heavy elements' by next to nothing, and Bi's in Bi₂Se₃ by over half.", "We haven't compared a gradient at Pb1, Pb2 and Pb3 with measurement, so the known error doesn't cover it.", "The remaining notes are on the crystal's structure and ground state.", "The gap in r²SCAN is typically 20 to 30% too narrow, by our tests.", "With spin–orbit coupling a gap in r²SCAN is usually too narrow, so it needn't be nearer the real one than the gap without."], "caution": "Some of these results are doubtful; see the notes after them.", "values": {"sites": {"Pb1": {"Vzz_1e21_V_per_m2": -30.1, "asymmetry": 0.49}, "Pb2": {"Vzz_1e21_V_per_m2": -15.7, "asymmetry": 0.61}, "Pb3": {"Vzz_1e21_V_per_m2": 15.4, "asymmetry": 0.47}, "Zn": {"Vzz_1e21_V_per_m2": 1.63, "asymmetry": 0.14, "isotope": "67Zn", "quadrupole_coupling_size_MHz": 4.8, "highest_NQR_line_MHz": 1.44}, "Ga1": {"Vzz_1e21_V_per_m2": 4.69, "asymmetry": 0.01, "Vzz_axis": "at 81° to its shortest bond (to S)", "isotope": "69Ga", "quadrupole_coupling_size_MHz": 19.4, "highest_NQR_line_MHz": 9.7}, "Ga2": {"Vzz_1e21_V_per_m2": 4.09, "asymmetry": 0.65, "Vzz_axis": "towards a neighbouring S", "isotope": "69Ga", "quadrupole_coupling_size_MHz": 16.9, "highest_NQR_line_MHz": 9.02}, "Ga3": {"Vzz_1e21_V_per_m2": -5.84, "asymmetry": 0.33, "Vzz_axis": "at 14° to its shortest bond (to S)", "isotope": "69Ga", "quadrupole_coupling_size_MHz": 24.1, "highest_NQR_line_MHz": 12.3}, "Ga4": {"Vzz_1e21_V_per_m2": 5.33, "asymmetry": 0.36, "Vzz_axis": "at 78° to its shortest bond (to S)", "isotope": "69Ga", "quadrupole_coupling_size_MHz": 22.0, "highest_NQR_line_MHz": 11.3}, "S1": {"Vzz_1e21_V_per_m2": -9.35, "asymmetry": 0.06, "isotope": "33S", "quadrupole_coupling_size_MHz": 15.7, "highest_NQR_line_MHz": 7.85}, "S2": {"Vzz_1e21_V_per_m2": 6.74, "asymmetry": 0.74, "isotope": "33S", "quadrupole_coupling_size_MHz": 11.3, "highest_NQR_line_MHz": 6.16}, "S3": {"Vzz_1e21_V_per_m2": 7.97, "asymmetry": 0.74, "isotope": "33S", "quadrupole_coupling_size_MHz": 13.4, "highest_NQR_line_MHz": 7.27}, "S4": {"Vzz_1e21_V_per_m2": 7.61, "asymmetry": 0.83, "isotope": "33S", "quadrupole_coupling_size_MHz": 12.8, "highest_NQR_line_MHz": 7.08}, "S5": {"Vzz_1e21_V_per_m2": 6.67, "asymmetry": 0.71, "isotope": "33S", "quadrupole_coupling_size_MHz": 11.2, "highest_NQR_line_MHz": 6.04}, "S6": {"Vzz_1e21_V_per_m2": -7.1, "asymmetry": 0.85, "isotope": "33S", "quadrupole_coupling_size_MHz": 11.9, "highest_NQR_line_MHz": 6.64}, "S7": {"Vzz_1e21_V_per_m2": 4.73, "asymmetry": 0.39, "isotope": "33S", "quadrupole_coupling_size_MHz": 7.93, "highest_NQR_line_MHz": 4.07}, "S8": {"Vzz_1e21_V_per_m2": -8.34, "asymmetry": 0.68, "isotope": "33S", "quadrupole_coupling_size_MHz": 14.0, "highest_NQR_line_MHz": 7.51}, "S9": {"Vzz_1e21_V_per_m2": -7.49, "asymmetry": 0.72, "isotope": "33S", "quadrupole_coupling_size_MHz": 12.6, "highest_NQR_line_MHz": 6.81}}}, "structure": {"cell": {"a": 22.321, "b": 18.152, "c": 6.303}, "sites": [["Pb", "4b", 0.25, 0.1539, 0], ["Pb", "8c", 0.1073, 0.1464, 0.448], ["Pb", "8c", 0.1116, 0.3648, 0.8377], ["Zn", "4a", 0, 0, 0.8696], ["Ga", "4b", 0.25, 0.3101, 0.4518], ["Ga", "4b", 0.25, 0.4714, 0.7926], ["Ga", "8c", 0.028, 0.1959, 0.9314], ["Ga", "8c", 0.1631, 0.4711, 0.3164], ["S", "4b", 0.25, 0.0126, 0.6418], ["S", "4b", 0.25, 0.1867, 0.4232], ["S", "4b", 0.25, 0.347, 0.8062], ["S", "8c", 0.0007, 0.4025, 0.6118], ["S", "8c", 0.0096, 0.3074, 0.0896], ["S", "8c", 0.0824, 0.0083, 0.6314], ["S", "8c", 0.1272, 0.2073, 0.8523], ["S", "8c", 0.1584, 0.3478, 0.3328], ["S", "8c", 0.1691, 0.026, 0.1407]], "relaxed_in": "r²SCAN", "starting_structure": "a measured one from the Crystallography Open Database"}, "ground_state": {"method": "r²SCAN", "program": "dft", "energy_above_hull_meV_per_atom": 11, "magnetic_order": "none"}, "notes_on_the_results": {"notes": ["By Löwdin's projections, Ga1's p orbital along the axis of Vzz holds 0.54 electrons, and the two across it 0.58 each on average; Ga3's p orbital along the axis of Vzz holds 0.60 electrons, and the two across it 0.56 each on average; Ga4's p orbital along the axis of Vzz holds 0.55 electrons, and the two across it 0.58 each on average. These counts move charge from anions to cations, so they compare only between sites with like neighbours, and to about 0.03 electron. In our tests an imbalance of under 0.2 electron followed the gradient poorly.", "Where the asymmetry is near 1, Vzz's sign and axis say little.", "The remaining notes are on the crystal's structure and ground state.", "The ground state's band edges weren't searched for again with spin–orbit coupling, so its gap with that may be too wide."]}, "run_times": {"this_property": ["r²SCAN single point with electric field gradients (54 atoms, 40 k-points): 2.1 min on 16 vCPUs (AMD EPYC).", "r²SCAN single point (54 atoms, 40 k-points): 2.3 min on 16 vCPUs (AMD EPYC).", "Together these used 71 vCPU-minutes."]}}